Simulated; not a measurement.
{"formula": "ZrTiZnAl", "space_group": "P4mm", "property": "Bader charges", "method": {"name": "r²SCAN, with Bader's analysis of the density", "program": "our DFT code", "known_error": "In our tests on over 100 crystals, our DFT code's and VASP's mean charges of an element differed by 0.01 e in the median, and by about 0.3 e at most, in perchlorates, where our DFT code's match a calculation with all the electrons."}, "notes": ["A Bader charge is not an oxidation state: in a salt it's usually smaller, and in an alloy it also counts how the atoms share the space.", "Our own script averages the atoms' charges, and gives any maximum of the density on a bond between two like atoms of a non-metal or metalloid to those atoms.", "Electrons between the atoms, as in an electride, count as an atom's unless the density has a maximum there.", "The remaining notes are on the crystal's structure and ground state.", "r²SCAN can give a metal moments that are too large, or that the real one lacks, and can choose the wrong order."], "caution": "The crystal's structure or ground state is in some doubt; see the notes after the results.", "structure": {"cell": {"a": 2.947, "c": 7.969}, "sites": [["Zr", "1a", 0, 0, 0], ["Ti", "1a", 0, 0, 0.4916], ["Zn", "1b", 0.5, 0.5, 0.2584], ["Al", "1b", 0.5, 0.5, 0.7344]], "relaxed_in": "r²SCAN", "starting_structure": "a calculated one from the Alexandria database"}, "values": {"mean_charges_e": {"Zr": 0.84, "Ti": 0.94, "Zn": -0.98, "Al": -0.81}, "mean_basin_volumes_Å3": {"Zr": 16.7, "Ti": 13.0, "Zn": 19.3, "Al": 20.2}}, "ground_state": {"method": "r²SCAN", "program": "our DFT code", "energy_above_hull_meV_per_atom": 70, "magnetic_order": "ferromagnetic", "kind_of_order_is_decided_in_this_method": false}, "notes_on_the_results": {"notes": ["The remaining notes are on the crystal's structure and ground state.", "The magnetic order is undecided, since the lowest states are too close to rank with confidence."]}, "run_times": {"this_property": ["Our DFT code, r²SCAN single point with Bader charges (4 atoms, 3,072 k-points, spin-polarised): 2.1 min on 4 vCPUs (AMD EPYC)."]}}